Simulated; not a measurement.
{"formula": "FeTiF6", "space_group": "P-1", "property": "altermagnetism and spin splitting", "method": {"name": "r²SCAN+U (U = 2.5 eV on Fe and 1.4 eV on Ti)", "program": "dft", "known_error": "Its classing of a given order agreed with a second analysis for all 137 antiferromagnets in our tests, so it is as sure as the calculated order and structure."}, "notes": ["These values belong to the calculated collinear order, which may well not be the real one, and another order would have others.", "In the calculated order, spins are opposed in half of the Fe–Fe pairs at 5.19 Å and in all at 5.23 Å. The real crystal's pattern can be another.", "The remaining notes are on the crystal's structure and ground state.", "In our tests on five chlorides and bromides, the gap in r²SCAN with a U was up to 1.5 eV too narrow. We have tested no fluoride, whose gap may be several eV too narrow.", "r²SCAN+U can choose the wrong magnetic order, or give one to a crystal that really has none.", "With a U, an order of the d orbitals can distort a crystal far more than it really does."], "values": {"is_altermagnet": false, "largest_spin_moment_within_a_sphere_μB": 3.48}, "structure": {"cell": {"a": 5.184, "b": 5.19, "c": 5.481, "alpha": 90.61, "beta": 118.04, "gamma": 119.42}, "sites": [["Fe", "1a", 0, 0, 0], ["Ti", "1g", 0, 0.5, 0.5], ["F", "2i", 0.1026, 0.8451, 0.7399], ["F", "2i", 0.1082, 0.7375, 0.267], ["F", "2i", 0.471, 0.6285, 0.7366]], "relaxed_in": "r²SCAN+U (U = 2.5 eV on Fe and 1.4 eV on Ti)", "starting_structure": "a calculated one from the Open Quantum Materials Database"}, "ground_state": {"method": "r²SCAN+U", "program": "dft", "energy_above_hull_meV_per_atom": 0, "magnetic_order": "antiferromagnetic"}, "notes_on_the_results": {"notes": ["It isn't an altermagnet, since a translation takes one spin's atoms to the other's, which makes the two spins' bands the same at every k-point. None of the orders that were searched is one.", "The remaining notes are on the crystal's structure and ground state.", "The crystal's relaxation began in space group R-3 with 8 atoms in the primitive cell, and didn't keep that symmetry."]}}